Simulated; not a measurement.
{"title": "Co-reactant's ligand exchange, on α-cristobalite SiO₂(101) with 4.9 single silanols per nm²: first Zr(NEtMe)₄ binds at O–H and loses NEtMe as HNEtMe; and in this step H₂ replaces the grafted group's NEtMe with H, releasing HNEtMe", "sort": "co-reactant's ligand exchange", "process": "Steps of this sort occur in a co-reactant's half-cycle of atomic layer deposition. These molecules and this surface are one of many combinations that were calculated for comparison, and need not be a working process.", "equation": "O–Zr(NEtMe)₃* + H₂ → O–ZrH(NEtMe)₂* + HNEtMe", "notation": "A star marks what is bound to the surface. The atoms before a grafted atom count the surface's hydrogens that its ligands have taken, and it may be bonded to more. NEtMe is ethylmethylamido.", "surface": "α-cristobalite SiO₂(101) with 4.9 single silanols per nm², carrying the product of O–H* + Zr(NEtMe)₄ → O–Zr(NEtMe)₃* + HNEtMe. Its Zr atom is bonded to one O and one OH of the face's own", "molecules": ["Zr(NEtMe)₄, tetrakis(ethylmethylamido)zirconium (TEMAZ)", "H₂, hydrogen", "HNEtMe, ethylmethylamine"], "series": [{"series": "on α-cristobalite SiO₂(101) with 4.9 single silanols per nm²: first M(NEtMe)₄ binds at O–H and loses NEtMe as HNEtMe; and in this step H₂ replaces the grafted group's NEtMe with H, releasing HNEtMe", "what_changes": "the central atom M", "here": "Zr"}, {"series": "on α-cristobalite SiO₂(101) with 4.9 single silanols per nm²: first ZrL₄ binds at O–H and loses L as HL; and in this step H₂ replaces the grafted group's L with H, releasing HL", "what_changes": "the ligand L", "here": "NEtMe"}, {"series": "on α-cristobalite SiO₂(101) with 4.9 single silanols per nm²: first Zr(NEtMe)₄ binds at O–H and loses NEtMe as HNEtMe; and in this step HY replaces the grafted group's NEtMe with Y, releasing HNEtMe", "what_changes": "the molecule HY", "here": "H₂"}], "method": {"slab": "The slab was cut from the bulk crystal, with two sheets of tetrahedra. Its lowest layers are held at the bulk's places, and their cut bonds are capped with H. Its top was annealed with the learned potential PET-MAD-S 1.6, and r²SCAN+rVV10 then chose among several forms. The cell has r²SCAN+rVV10's own lattice constants. For this record DFT relaxed all but the 40 held atoms of the slab's 148 (ZrSi₃₂C₉H₃₉N₃O₆₄), in a periodic cell of 12.86 by 12.86 Å at 99° (1.63 nm²) that is 27.5 Å high. Any DFT that went into making the slab beforehand, as for its lattice constants, was done in our DFT code, another plane-wave PAW code.", "dft": "Plane-wave PAW DFT in VASP 6.6.1, with a cutoff of 500 eV, the Γ point alone, Gaussian smearing of 0.01 eV and a dipole correction. Each gas is one molecule in a box, at the same cutoff. The PAW datasets are VASP's C_GW_new, H_GW, N_GW_new, O_GW_new, Si and Zr_sv_GW, whose projectors are applied in real space on slabs. Structures were converged on r²SCAN+rVV10's own forces, to 0.03 eV/Å unless a doubt says otherwise, by our optimiser, in which a learned potential only chooses the next point. Each energy is then a single point from a fresh start, with its total moment held at a whole number. Where a closed shell on a slab had orbitals that polarise easily, or a narrow gap, a start with opposed moments was tried too, and a triplet if that won, if the gap was narrow or, in r²SCAN+rVV10, if one atom had filled and empty levels close together. A molecule with a small gap was tried at other total moments. Other methods began from r²SCAN+rVV10's moments, and on a slab kept an open shell's total. The lowest state is given, and that search can miss a lower one. The values in HSE06-D3(BJ), rev-vdW-DF2 and RPBE are such single points on r²SCAN+rVV10's structures, and not those methods' own minima or saddles. RPBE has no dispersion term, so can put a state that dispersion binds, as it does a large adsorbed molecule, far too high. Short launches in RPBE start each run, seed its spins, and print the charges of r²SCAN+rVV10's orbitals, which they then hold still. Their energies and forces, of which VASP can warn, aren't used.", "search": "Paths were searched with the potential PET-MAD (PET-MAD-S 1.6, learned from r²SCAN without spin), with D3(BJ) added. From 3 choices of reacting atoms it relaxed 264 poses with the bonds half made, tried to climb from 24 of them to saddles, and drove the bonds from 20 other starts, and found 44 paths, repeats included. A second learned potential made 132 further searches for saddles and relaxed 200 poses of the adsorbed gas. The path that is given began as the second potential's proposal. 9 of the lowest paths were then tried in DFT. The record gives one that runs downhill from the gas if there is one, and otherwise the lowest, preferring those without side reactions. Each saddle has a negative curvature in DFT, and was followed down on both sides. A lower path, or another reaction altogether, may exist. Any barrier between the gas and the path's start wasn't searched for in DFT.", "zero_point_terms": "They are harmonic, from the vibrations of 20 atoms at and around the reacting bonds, with all the others held. Each is for r²SCAN+rVV10's own states, and needn't suit a method whose value is between others. DFT's are from central differences of 0.03 Å, which soften the turning of an X–H, so that a free H₂'s or HF's reads up to about 200i cm⁻¹. "}, "known_errors": ["This sort of step missed our check against measurements. Against 4 measured apparent activation energies, of silanes with silica's OH and of water with Al–CH₃, with zero-point terms added, r²SCAN+rVV10 was off by 0.27 eV on average (31% of their mean size), and too low in 2. On the same structures the error was 0.26 eV (30%) in HSE06-D3(BJ), 0.28 eV (33%) in rev-vdW-DF2, 0.48 eV (56%) in RPBE. Of 5 differences over 0.3 eV between those cases, r²SCAN+rVV10 had the right sign in 3, and was off by 0.45 eV (55%) on average. One reference was measured in supercritical CO₂, and one is our slope through two measured rates. No barrier of a metal precursor, or on a nitride, was checked. As a rough test of energies, one molecule's ligand exchanges in r²SCAN+rVV10 released this share of a whole cycle's measured heat, which includes the film's condensation: 72% for Al₂O₃. These checks, and any counts of repeated searches, are from calculations in our DFT code, another code. On our DFT code's structures for 81 cases, VASP's barriers and energies differed from that code's by a mean 0.016 eV in r²SCAN+rVV10 (1.4% of their mean size), by 0.009 eV or less in HSE06-D3(BJ) and RPBE (under 1%), and by 0.031 eV in rev-vdW-DF2 (3%). In the 38 quickest of 64 cases that were repeated whole, r²SCAN+rVV10's values differed by a median 0.013 eV (1%). But three of those searches ended with another path or site, and had values up to fourfold, or 1.5 eV, apart.", "In 97 random steps of this kind, searched with one potential, a second search with twice the tries found a path more than 0.1 eV lower, or one with no barrier, in 16, where barriers averaged 0.9 eV. Three slower ones hadn't ended, and neither search can find a mechanism that wasn't among its routes.", "In our DFT code, a finer k-mesh moved barriers and reaction energies by under 0.01 eV on average (under 1%), and by 0.17 eV at most.", "Energies are electronic ones, extrapolated to no smearing, with no zero-point, thermal or entropy terms and no spin–orbit coupling. They hold for this slab and coverage, and the slab's size wasn't varied for this case."], "doubts": ["Some of these results are doubtful; see the notes after them."], "reacting_bonds": {"site_and_mechanism": "at the grafted Zr, with the molecule's hydrogen going straight to the NEtMe", "bonds_to_form": ["H150–N115", "Zr112–H149"], "bonds_to_break": ["H149–H150"], "bonds_free_to_break_or_stay": ["Zr112–N115"]}, "outcome": "One saddle was found on the path. The path's largest rise is from the adsorbed complex to the products apart.", "values": [{"quantity": "barrier", "definition": "The energy of the saddle less that of the adsorbed complex. The path itself starts 0.22 eV above the latter, and no barrier between those two was calculated.", "eV": {"r²SCAN+rVV10": 0.97, "HSE06-D3(BJ)": 1.01, "rev-vdW-DF2": 1.04, "RPBE": 1.01}, "agreement": "The slab's 3 methods with dispersion span 0.07 eV, or 7% of r²SCAN+rVV10's value.", "zero_point_term_to_add_eV": {"r²SCAN+rVV10": 0.08}}, {"quantity": "saddle's energy from the gas", "definition": "The energy of the saddle less that of the reactants apart. It's negative where the saddle lies below the gas's level.", "eV": {"r²SCAN+rVV10": 0.88, "HSE06-D3(BJ)": 0.91, "rev-vdW-DF2": 0.93, "RPBE": 1.03}, "agreement": "The slab's 3 methods with dispersion agree on the sign, and span 0.05 eV, or 6% of r²SCAN+rVV10's value. RPBE, without dispersion, has the same sign as r²SCAN+rVV10.", "zero_point_term_to_add_eV": {"r²SCAN+rVV10": 0.12}}, {"quantity": "reverse barrier", "definition": "The energy of the saddle less that of the path's end.", "eV": {"r²SCAN+rVV10": 0.48, "HSE06-D3(BJ)": 0.68, "rev-vdW-DF2": 0.57, "RPBE": 0.96}, "agreement": "The slab's 3 methods with dispersion span 0.20 eV, or 42% of r²SCAN+rVV10's value.", "zero_point_term_to_add_eV": {"r²SCAN+rVV10": -0.12}}, {"quantity": "largest rise", "definition": "Each method's own largest rise from one state to a later one, between the reactants and the products, among the states that it calculated. In r²SCAN+rVV10 it's from the adsorbed complex to the products apart.", "eV": {"r²SCAN+rVV10": 1.46, "HSE06-D3(BJ)": 1.29, "rev-vdW-DF2": 1.44, "RPBE": 1.03}, "agreement": "The slab's 3 methods with dispersion span 0.17 eV, or 12% of r²SCAN+rVV10's value.", "zero_point_term_to_add_eV": {"r²SCAN+rVV10": 0.12}}, {"quantity": "adsorption energy", "definition": "The energy of the adsorbed complex less that of the reactants apart. It's negative where the gas binds, before it reacts. Only places near the reacting sites were searched.", "eV": {"r²SCAN+rVV10": -0.09, "HSE06-D3(BJ)": -0.11, "rev-vdW-DF2": -0.1, "RPBE": 0.02}, "agreement": "The slab's 3 methods with dispersion agree on the sign, and span 0.02 eV.", "zero_point_term_to_add_eV": {"r²SCAN+rVV10": 0.05}}, {"quantity": "reaction energy", "definition": "The energy of the products apart less that of the reactants apart. It's negative where the step releases energy. The surface after was relaxed from this path's end, and may not be in its lowest form.", "eV": {"r²SCAN+rVV10": 1.37, "HSE06-D3(BJ)": 1.19, "rev-vdW-DF2": 1.33, "RPBE": 0.23}, "agreement": "The slab's 3 methods with dispersion agree on the sign, and span 0.18 eV, or 13% of r²SCAN+rVV10's value. RPBE, without dispersion, has the same sign as r²SCAN+rVV10.", "zero_point_term_to_add_eV": {"r²SCAN+rVV10": 0.17}}, {"quantity": "reaction energy to the lowest product found", "definition": "The same equation's energy, to the lowest product of a separate search over sites and conformers, which a learned potential proposed and DFT relaxed. No path to that product was calculated. This case's series take this value. Its route or site, before it relaxed: at the grafted Zr, with the molecule's hydrogen going straight to the NEtMe. In it Zr112 is bonded to H149, O98, N139, N127, O104 and C140; H149 is bonded to Zr112.", "eV": {"r²SCAN+rVV10": 0.95, "HSE06-D3(BJ)": 0.82, "rev-vdW-DF2": 0.94, "RPBE": 0.04}, "agreement": "The slab's 3 methods with dispersion agree on the sign, and span 0.13 eV, or 14% of r²SCAN+rVV10's value. RPBE, without dispersion, has the same sign as r²SCAN+rVV10."}, {"quantity": "reaction energy before anything leaves", "definition": "The energy of the path's end less that of the reactants apart.", "eV": {"r²SCAN+rVV10": 0.4, "HSE06-D3(BJ)": 0.23, "rev-vdW-DF2": 0.36, "RPBE": 0.08}, "agreement": "The slab's 3 methods with dispersion agree on the sign, and span 0.17 eV, or 42% of r²SCAN+rVV10's value. RPBE, without dispersion, has the same sign as r²SCAN+rVV10.", "zero_point_term_to_add_eV": {"r²SCAN+rVV10": 0.24}}, {"quantity": "desorption energy of what leaves", "definition": "The energy of the products apart less that of the path's end. It includes the surface's relaxation afterwards, and no barrier to it was searched for.", "eV": {"r²SCAN+rVV10": 0.97, "HSE06-D3(BJ)": 0.96, "rev-vdW-DF2": 0.97, "RPBE": 0.15}, "agreement": "The slab's 3 methods with dispersion agree on the sign, and span 0.01 eV, or 1% of r²SCAN+rVV10's value. RPBE, without dispersion, has the same sign as r²SCAN+rVV10.", "zero_point_term_to_add_eV": {"r²SCAN+rVV10": -0.07}}], "rate_constants": {"about": "log₁₀ of rates in s⁻¹ over one saddle at one site, by harmonic transition-state theory. Each takes its method's energies, and r²SCAN+rVV10's quantum vibrations of the atoms that the zero-point terms cover, with those under 50 cm⁻¹ raised to that. The spread is that of the methods with dispersion. It isn't the whole error, since tunnelling, other paths, anharmonic motion and the other atoms' entropy are left out. None is given where a barrier is too low for the theory, or from a molecule that the method binds by under 3kT. They haven't been checked against measurements, and aren't rates of growth or etching.", "tables": [{"of": "From the gas over the saddle. It's for a free site and an ideal gas at 1 Torr, and holds while adsorbed molecules mostly desorb again. None is given where they would mostly fill the site. The products lie above this saddle, so the whole step can be far slower.", "rates": [{"celsius": 100, "log10_per_second": {"r²SCAN+rVV10": -8.8, "HSE06-D3(BJ)": -9.2, "rev-vdW-DF2": -9.5, "RPBE": -10.9}, "spread_in_decades": 0.7}, {"celsius": 200, "log10_per_second": {"r²SCAN+rVV10": -6.1, "HSE06-D3(BJ)": -6.4, "rev-vdW-DF2": -6.7, "RPBE": -7.8}, "spread_in_decades": 0.6}, {"celsius": 300, "log10_per_second": {"r²SCAN+rVV10": -4.4, "HSE06-D3(BJ)": -4.6, "rev-vdW-DF2": -4.8, "RPBE": -5.7}, "spread_in_decades": 0.4}, {"celsius": 400, "log10_per_second": {"r²SCAN+rVV10": -3.2, "HSE06-D3(BJ)": -3.4, "rev-vdW-DF2": -3.6, "RPBE": -4.3}, "spread_in_decades": 0.4}]}, {"of": "Backwards from the path's end over the saddle. The molecule can desorb instead, so this doesn't rank gases by how readily they react.", "rates": [{"celsius": 100, "log10_per_second": {"r²SCAN+rVV10": 7.5, "HSE06-D3(BJ)": 4.8, "rev-vdW-DF2": 6.3, "RPBE": null}, "spread_in_decades": 2.7}, {"celsius": 200, "log10_per_second": {"r²SCAN+rVV10": 8.6, "HSE06-D3(BJ)": 6.5, "rev-vdW-DF2": 7.6, "RPBE": null}, "spread_in_decades": 2.1}, {"celsius": 300, "log10_per_second": {"r²SCAN+rVV10": 9.3, "HSE06-D3(BJ)": 7.6, "rev-vdW-DF2": 8.5, "RPBE": null}, "spread_in_decades": 1.7}, {"celsius": 400, "log10_per_second": {"r²SCAN+rVV10": 9.9, "HSE06-D3(BJ)": 8.4, "rev-vdW-DF2": 9.2, "RPBE": null}, "spread_in_decades": 1.5}]}]}, "notes": ["HSE06-D3(BJ)'s exact exchange is on VASP's coarser grid (PRECFOCK = Fast). "], "states": {"about": "All of these are r²SCAN+rVV10's, unless a key names another method. An atom's number is its place in the cell, and a bonded neighbour is any atom within about 1.3 times the sum of the covalent radii, which at a saddle can be a mere contact. Energies count from the surface before the step, with any arriving gas far away. An imaginary wavenumber is from DFT's curvature along a direction that the optimiser's model gave, so its size is roughly a lower limit. Stiff vibrations are the harmonic ones above 1300 cm⁻¹, of the atoms around the reacting bonds alone. A slab's gap and edges are those of the whole thin slab at its k-points, surface states and underside included, so they aren't the material's own. Where a molecule has no bound empty level, its LUMO is a state of its box. The dipole is the whole cell's, and is positive where its positive end is on top. Bader's charges are from VASP's smooth valence density, in basins that critic2 found, and in tests lay up to 0.23 e from those of our DFT code (about 6% of Si's, and 10% of H's). ", "in_order": [{"state": "the surface before the step", "is": "a minimum", "lengths_Å": {"Zr112–N115": 2.14}, "bonded_neighbours_Å": {"Zr112": "O98 2.01, O104 2.56, N127 2.05, N139 2.05, N115 2.14", "N115": "C116 1.46, C114 1.48, Zr112 2.14"}, "bader_charges_e": {"Zr112": 2.45, "N115": -1.29}, "gap_eV": {"r²SCAN+rVV10": 3.58, "HSE06-D3(BJ)": 4.36}, "band_edges_from_the_vacuum_eV": {"r²SCAN+rVV10": {"highest_filled": -4.76, "lowest_empty": -1.18}, "HSE06-D3(BJ)": {"highest_filled": -5.38, "lowest_empty": -1.03}}, "dipole_e_Å": 0.32}, {"state": "the arriving gas", "is": "a molecule of H₂", "lengths_Å": {"H149–H150": 0.74}, "stiff_vibrations_per_cm": [4388], "bonded_neighbours_Å": {"H149": "H150 0.74", "H150": "H149 0.74"}, "bader_charges_e": {"H149": 0.0, "H150": 0.0}, "homo_lumo_gap_eV": {"r²SCAN+rVV10": 10.86, "HSE06-D3(BJ)": 11.46}}, {"state": "the adsorbed complex", "is": "a minimum off the path, the lowest that was found with the gas whole, which may lie at another site", "energy_eV": -0.09, "lengths_Å": {"H149–H150": 0.75, "H149–H108": 2.48, "H150–Si83": 3.42}, "bonded_neighbours_Å": {"Si83": "O87 1.61, O77 1.62, O59 1.62, O106 1.63", "H108": "O104 0.97", "H149": "H150 0.75", "H150": "H149 0.75"}, "bader_charges_e": {"Si83": 3.24, "H108": 0.68, "H149": 0.03, "H150": -0.03, "sum over the atoms from the gas": 0.0}, "gap_eV": {"r²SCAN+rVV10": 3.69, "HSE06-D3(BJ)": 4.48}, "dipole_e_Å": 0.35}, {"state": "the path's start", "is": "a minimum", "energy_eV": 0.13, "lengths_Å": {"H150–N115": 2.43, "Zr112–H149": 2.64, "H149–H150": 0.75, "Zr112–N115": 2.2}}, {"state": "the saddle", "is": "a saddle", "energy_eV": 0.88, "lengths_Å": {"H150–N115": 1.23, "Zr112–H149": 2.05, "H149–H150": 1.12, "Zr112–N115": 2.45}, "angles_deg": {"H149–H150–N115": 166, "Zr112–N115–H150": 57, "H150–H149–Zr112": 75, "N115–Zr112–H149": 61}, "imaginary_wavenumber_per_cm": 564, "bonded_neighbours_Å": {"Zr112": "N127 2.03, N139 2.04, N115 2.45, O98 2.04, O104 2.60, H149 2.05, H150 2.06", "N115": "H150 1.23, C116 1.47, C114 1.49, Zr112 2.45", "H149": "Zr112 2.05", "H150": "N115 1.23, Zr112 2.06"}, "bader_charges_e": {"Zr112": 2.41, "N115": -1.22, "H149": -0.46, "H150": 0.31}, "gap_eV": {"r²SCAN+rVV10": 3.72, "HSE06-D3(BJ)": 4.49}, "dipole_e_Å": 0.23}, {"state": "the path's end", "is": "a minimum", "energy_eV": 0.4, "lengths_Å": {"H150–N115": 1.02, "Zr112–H149": 1.97, "H149–H150": 1.8, "Zr112–N115": 4.17}, "bonded_neighbours_Å": {"Zr112": "H149 1.97, O98 2.00, O104 2.62, N139 2.00, N127 2.03, C138 2.81", "N115": "H150 1.02, C116 1.47, C114 1.47", "H149": "Zr112 1.97", "H150": "N115 1.02"}, "bader_charges_e": {"Zr112": 2.35, "N115": -1.19, "H149": -0.58, "H150": 0.46}, "gap_eV": {"r²SCAN+rVV10": 4.04, "HSE06-D3(BJ)": 4.77}, "dipole_e_Å": 0.55}, {"state": "the surface after the step", "is": "a minimum", "lengths_Å": {"Zr112–H149": 1.96}, "stiff_vibrations_per_cm": [1399, 3227], "bonded_neighbours_Å": {"Zr112": "H149 1.96, O98 1.99, O104 2.72, N139 2.00, N127 2.02, C138 2.78", "H149": "Zr112 1.96"}, "bader_charges_e": {"Zr112": 2.33, "H149": -0.59}, "gap_eV": {"r²SCAN+rVV10": 4.01, "HSE06-D3(BJ)": 4.78}, "band_edges_from_the_vacuum_eV": {"r²SCAN+rVV10": {"highest_filled": -5.19, "lowest_empty": -1.18}, "HSE06-D3(BJ)": {"highest_filled": -5.81, "lowest_empty": -1.03}}, "dipole_e_Å": 0.3}, {"state": "the leaving gas", "is": "a molecule of C₃H₉N", "lengths_Å": {"H150–N115": 1.02}, "bonded_neighbours_Å": {"N115": "H150 1.02, C116 1.45, C114 1.46", "H150": "N115 1.02"}, "bader_charges_e": {"N115": -1.14, "H150": 0.4}, "homo_lumo_gap_eV": {"r²SCAN+rVV10": 5.14, "HSE06-D3(BJ)": 5.6}}]}, "structures": {"about": "Positions in Å of the reacting groups and the atoms that hold them, with the vacuum along +z. The slab is periodic in its plane, so two bonded atoms may be printed a cell apart. The minima and saddles are r²SCAN+rVV10's.", "the path's start": "O98 1.49 11.33 13.80; O104 4.64 11.66 14.22; Zr112 2.44 11.61 15.55; C113 1.55 15.62 17.16; C114 2.32 14.30 17.18; N115 2.69 13.78 15.84; C116 3.87 14.51 15.37; H117 0.58 15.49 16.69; H118 2.09 16.40 16.62; H119 1.40 15.96 18.19; H120 3.23 14.43 17.78; H121 1.72 13.54 17.69; H122 3.74 15.59 15.48; H123 4.04 14.34 14.30; H124 4.79 14.23 15.91; N127 0.84 11.41 16.78; C138 4.63 9.47 16.80; N139 3.41 9.88 16.12; C140 2.54 8.75 15.79; H149 4.08 11.84 17.60; H150 4.17 12.51 17.29", "the saddle": "O98 1.51 11.33 13.82; O104 4.61 11.62 14.19; Zr112 2.45 11.48 15.62; C113 1.41 15.61 17.18; C114 2.36 14.43 17.31; N115 2.85 13.87 16.03; C116 3.89 14.73 15.44; H117 0.49 15.33 16.66; H118 1.86 16.45 16.63; H119 1.14 15.97 18.17; H120 3.23 14.73 17.92; H121 1.86 13.62 17.85; H122 3.53 15.76 15.35; H123 4.14 14.40 14.44; H124 4.80 14.74 16.06; N127 0.83 11.42 16.84; C138 4.39 9.17 16.80; N139 3.23 9.65 16.06; C140 2.32 8.57 15.69; H149 3.97 12.02 16.89; H150 3.54 12.99 16.52", "the path's end": "O98 1.53 11.20 13.86; O104 4.75 11.63 14.22; Zr112 2.58 11.00 15.55; C113 1.77 17.24 16.77; C114 2.31 15.89 17.19; N115 2.86 15.14 16.05; C116 4.12 15.68 15.53; H117 1.02 17.14 15.98; H118 2.56 17.91 16.41; H119 1.29 17.73 17.63; H120 3.08 16.01 17.97; H121 1.51 15.28 17.61; H122 3.96 16.68 15.12; H123 4.47 15.05 14.71; H124 4.89 15.74 16.30; N127 1.07 11.21 16.88; C138 4.37 9.22 16.81; N139 3.13 9.14 16.05; C140 2.59 7.83 15.81; H149 3.67 12.49 16.22; H150 3.04 14.17 16.34"}, "notes_on_the_results": {"doubts": ["One of the potential's lowest adsorbed complexes reacted as DFT relaxed it, by this step or another, so there may be a way with no barrier, or a deeper well before the saddle."]}, "run_times": ["search for the lowest product with the learned potential PET-MAD and D3(BJ), 2 runs (150 to 161 atoms): 286 to 1,404 s each on 16 vCPUs (AMD EPYC, Intel Xeon).", "first guesses at the step's saddles with the learned potential PET-MAD and D3(BJ), 2 runs (150 to 161 atoms): 846 to 967 s each on 16 vCPUs (AMD EPYC).", "relaxations with a learned potential, and not DFT, 3 runs (137 to 150 atoms): 20 to 65 s each on one shared H100.", "checks of the proposed structures with the learned potential PET-MAD and D3(BJ), 3 runs (150 to 161 atoms): 72 to 554 s each on 8 vCPUs (AMD EPYC, Intel Xeon).", "r²SCAN+rVV10 relaxation in VASP, with the learned potential PET-MAD choosing the steps (112 atoms): 765 s on 16 vCPUs (AMD EPYC).", "r²SCAN+rVV10 single point in VASP, after a rough start in RPBE, 20 runs (112 to 150 atoms): 283 to 1,267 s each on 32 vCPUs (AMD EPYC, Intel Xeon).", "r²SCAN+rVV10 relaxation of a molecule in VASP, with the learned potential PET-MAD choosing the steps, 4 runs (2 to 49 atoms): 76 to 4,454 s each on 8 vCPUs (AMD EPYC, Intel Xeon).", "r²SCAN+rVV10 single point of a molecule in VASP, after a rough start in RPBE, 4 runs (2 to 49 atoms): 79 to 6,164 s each on 8 vCPUs (AMD EPYC, Intel Xeon).", "r²SCAN+rVV10 relaxation in VASP, with the learned potential PET-MAD choosing the steps, 16 runs (137 to 150 atoms): 513 to 1,359 s each on 32 vCPUs (AMD EPYC, Intel Xeon).", "search for the step's paths with the learned potential PET-MAD and D3(BJ) (150 atoms): 5,167 s on 16 vCPUs (AMD EPYC).", "searches for saddles and their ends with a learned potential, and not DFT, 3 runs (150 atoms): 12 to 89 s each on one shared H100.", "turning groups about their bonds, with no energies: 5 s on 4 vCPUs (AMD EPYC).", "r²SCAN+rVV10 search for saddles and their ends in VASP, with the learned potential PET-MAD choosing the steps (150 atoms): 15,615 s on 32 vCPUs (AMD EPYC).", "rev-vdW-DF2 single point in VASP, after a rough start in RPBE, 6 runs (137 to 150 atoms): 640 to 936 s each on 16 vCPUs (AMD EPYC, Intel Xeon).", "RPBE single point in VASP, after a rough start in RPBE, 6 runs (137 to 150 atoms): 517 to 711 s each on 16 vCPUs (AMD EPYC, Intel Xeon).", "HSE06-D3(BJ) single point in VASP, after a rough start in RPBE, 6 runs (137 to 150 atoms): 2,226 to 3,076 s each on 32 vCPUs (AMD EPYC, Intel Xeon).", "rev-vdW-DF2 single point of a molecule in VASP, after a rough start in RPBE, 2 runs (2 to 13 atoms): 25 to 57 s each on 8 vCPUs (AMD EPYC, Intel Xeon).", "RPBE single point of a molecule in VASP, after a rough start in RPBE, 2 runs (2 to 13 atoms): 20 to 30 s each on 8 vCPUs (AMD EPYC, Intel Xeon).", "HSE06-D3(BJ) single point of a molecule in VASP, after a rough start in RPBE, 2 runs (2 to 13 atoms): 20 to 48 s each on 8 vCPUs (AMD EPYC, Intel Xeon).", "r²SCAN+rVV10 force constants by finite differences in VASP, 5 runs (137 to 150 atoms): 6,548 to 14,456 s each on 32 vCPUs (AMD EPYC, Intel Xeon).", "r²SCAN+rVV10 force constants by finite differences in VASP, 2 runs (2 to 13 atoms): 261 to 2,835 s each on 8 vCPUs (AMD EPYC, Intel Xeon)."]}